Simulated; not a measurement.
{"formula": "Hf4Ru3Rh", "space_group": "Pmmm", "property": "orbital make-up of the electronic states", "method": {"name": "r²SCAN, with Löwdin's projections of the states", "program": "our DFT code", "known_error": "In our tests on 61 crystals, our DFT code and VASP agreed within 0.05 eV on a centre and 1 point on a share nine times in ten, but another choice of orbitals often changes a share by 10 to 60% of itself, and typically moves a centre by 0.1 eV, or by 0.3 for an early metal's d and 0.7 for a metal's p."}, "notes": ["Our DFT code projects the states on free atoms' orbitals, made orthogonal by Löwdin's method, and our own script averages over energy, so counts and shares are approximate.", "A shell's centre is the mean energy of the middle 80% of its filled states, over all its element's atoms, and its marks are the means around their 10% and 90% points. Its count includes its share of the bonds, so a formally empty shell has one too.", "Energies are from the Fermi level, and states are counted down to −12 eV, or −17 for Hf 5d. A shell may have gaps between its marks, so its centre is a mean and needn't be a level. Weight in a distant band can pull a mark far out, and the centre too.", "Densities of states are of both spins, and are converged to about 5%, except beside narrow peaks and in dips. Those at the Fermi level are averaged over about 0.1 eV, so beside a steep edge they take in its tail.", "The rest of the states lies in shells that aren't named, such as most elements' outer s, or in no orbital, as between the atoms. Most metals' empty p shells aren't projected on, so their neighbours' counts and shares take in part of that weight.", "These states are calculated without spin–orbit coupling, which would split Hf 5d."], "values": {"filled_shells": {"Hf 5d": {"electrons_per_atom": 2.8, "centre_eV": -3.35, "lower_mark_eV": -5.1, "upper_mark_eV": -1.3}, "Ru 4d": {"electrons_per_atom": 7.4, "centre_eV": -3.11, "lower_mark_eV": -4.8, "upper_mark_eV": -1.8}, "Rh 4d": {"electrons_per_atom": 8.3, "centre_eV": -3.67, "lower_mark_eV": -5.0, "upper_mark_eV": -2.0}}, "states_at_the_fermi_level_per_eV_per_atom": 0.46, "mean_states_per_eV_per_atom_in_ranges_from_the_fermi_level": {"−1.5 to 0 eV": 0.27, "−0.3 to 0 eV": 0.32, "0 to 0.3 eV": 0.65, "0 to 1.5 eV": 0.98}, "shares_at_the_fermi_level_percent": {"Hf 5d": 42, "Ru 4d": 30, "Rh 4d": 18, "the rest": 10}, "states_at_the_fermi_level_per_eV_per_atom_of_its_element": {"Hf 5d": 0.38, "Ru 4d": 0.36, "Rh 4d": 0.65}}, "structure": {"cell": {"a": 3.247, "b": 4.567, "c": 9.13}, "sites": [["Hf", "1a", 0, 0, 0], ["Hf", "1c", 0, 0, 0.5], ["Hf", "2r", 0, 0.5, 0.2481], ["Ru", "1f", 0.5, 0.5, 0], ["Ru", "2s", 0.5, 0, 0.2509], ["Rh", "1h", 0.5, 0.5, 0.5]], "relaxed_in": "r²SCAN", "starting_structure": "a calculated one from the Alexandria database"}, "ground_state": {"method": "r²SCAN", "program": "our DFT code", "energy_above_hull_meV_per_atom": 24, "magnetic_order": "none"}, "notes_on_the_results": {"notes": ["Within 1.5 eV of the Fermi level the density of states, per eV and atom and averaged over about 0.1 eV, is highest (1.39) at the upper end of that range. Within 1.5 eV of the Fermi level it is lowest (0.21) at −0.80 eV."]}, "run_times": {"this_property": ["Our DFT code, r²SCAN single point with density of states (8 atoms, 352 k-points, 2,400-point k-mesh for the density of states): 24 s on 16 vCPUs (AMD EPYC)."]}}